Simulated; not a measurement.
{"formula": "BaWO4", "space_group": "I4_1/amd", "property": "effective masses", "method": {"name": "r²SCAN without spin–orbit coupling or phonons, as the bare bands' conductivity masses, averaged over each edge's carriers at 300 K", "program": "Our DFT code and BoltzTraP2 26.3.1", "known_error": "We have no test on bands as narrow as its holes', whose masses depend strongly on the functional, and whose real carriers often hop as small polarons, while in our tests the electrons' masses of 12 semiconductors were 8% off HSE06's."}, "notes": ["A carrier's mass is the harmonic mean over directions.", "The distance to the next band is the least at one k-point, among the states within 0.1 eV of the edge.", "Coordinates of k are in the reciprocal axes of the conventional cell.", "The remaining notes are on the crystal's structure and ground state.", "In a wide-gap oxide of Ti, V, Nb, Ta, Mo or W, the gap in r²SCAN is typically 0 to 15% below the measured edge of absorption, by our tests."], "structure": {"origin_choice": 2, "cell": {"a": 8.028, "c": 7.179}, "sites": [["Ba", "4a", 0, 0.75, 0.125], ["W", "4b", 0, 0.25, 0.375], ["O", "16h", 0, 0.0748, 0.2231]], "relaxed_in": "r²SCAN", "starting_structure": "a calculated one from the Materials Project"}, "values": {"electron_mass_mₑ": 1.0, "electron_masses_by_direction_mₑ": {"in the ab plane": 1.1, "along c": 1.0}, "electron_density_of_states_mass_mₑ": 1.0, "effective_density_of_conduction_states_at_300_K_per_cm3": 2.6e+19, "conduction_bottom_at": "Γ", "distance_to_the_next_conduction_band_eV": 0.55, "hole_mass_mₑ": 4.0, "hole_masses_by_direction_mₑ": {"in the ab plane": 3.7, "along c": 4.7}, "hole_density_of_states_mass_mₑ": 13, "effective_density_of_valence_states_at_300_K_per_cm3": 1.2e+21, "valence_top_at": "zone-boundary point k = (0.5, 0, 0.5)", "distance_to_the_next_valence_band_eV": 0.0}, "ground_state": {"method": "r²SCAN", "program": "our DFT code", "energy_above_hull_meV_per_atom": 42, "magnetic_order": "none"}, "repeats": [{"of": "a calculation of effective masses", "report": ["Carrier masses, on the structure that our DFT code relaxed, by BoltzTraP2 on VASP's bands in r²SCAN without spin–orbit coupling, whose gap is 5.02 eV. They are averaged over the carriers in all of a band edge's valleys at 300 K, with one relaxation time. Below, k is in the reciprocal axes of the conventional cell.", "Electrons, whose edge lies at Γ: 1.06 mₑ in the ab plane and 1.01 along c, with a harmonic mean of 1.04. Their density-of-states mass, with all bands and valleys, is 1.01 mₑ. At the edge's own wavevector, the next band lies 0.60 eV higher. Among the states within 0.1 eV of the edge, that vertical distance falls to about 0.55 eV.", "Holes, whose edge lies at the zone-boundary point k = (0.5, 0, 0.5): 3.74 mₑ in the ab plane and 4.69 along c, with a harmonic mean of 4.01. Their density-of-states mass, with all bands and valleys, is 13.3 mₑ. At the edge's own wavevector, the next band lies 0.11 eV lower. Among the states within 0.1 eV of the edge, that vertical distance falls to zero.", "Each run chooses its own uniform k-mesh, which here has 216 points, so part of any difference from another run may be the mesh's."], "run_times": {"this_calculation": ["BoltzTraP2, band interpolation and Boltzmann transport (12 atoms, 9 bands, 479 irreducible k-points): 14 s on 4 vCPUs (Intel Xeon)."]}}], "notes_on_the_results": {"notes": ["The remaining notes are on the crystal's structure and ground state.", "The crystal lies 42 meV per atom above another structure of this formula, one from the Materials Project in space group I4_1/a."]}, "run_times": {"this_property": ["Our DFT code, r²SCAN single point with band energies, 3 runs (12 atoms, 45 k-points): from 7 s (bands at 1 k-point) to 14 s (bands at 64 k-points) on 4 vCPUs (AMD EPYC), summing to 30 s.", "Our DFT code, r²SCAN single point with band energies, 4 runs (12 atoms, 45 k-points): from 12 s (bands at 163 k-points) to 15 s (bands at 320 k-points) on 16 vCPUs (AMD EPYC), summing to 56 s.", "BoltzTraP2, band interpolation and Boltzmann transport (12 atoms, 9 bands, 479 irreducible k-points): 15 s on 4 vCPUs (Intel Xeon).", "Together these used 18 vCPU-minutes."]}}